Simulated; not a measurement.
{"formula": "PdCrGeO6", "space_group": "P4_2nm", "property": "orbital make-up of the electronic states", "method": {"name": "r²SCAN, with Löwdin's projections of the states", "program": "our DFT code", "known_error": "In our tests on 61 crystals, our DFT code and VASP agreed within 0.05 eV on a centre and 1 point on a share nine times in ten, but another choice of orbitals often changes a share by 10 to 60% of itself, and typically moves a centre by 0.1 eV, or by 0.3 for an early metal's d and 0.7 for a metal's p."}, "notes": ["Our DFT code projects the states on free atoms' orbitals, made orthogonal by Löwdin's method, and our own script averages over energy, so counts and shares are approximate.", "A shell's centre is the mean energy of the middle 80% of its filled states, over all its element's atoms, and its marks are the means around their 10% and 90% points. Its count includes its share of the bonds, so a formally empty shell has one too.", "What a shell has below the lowest energy that is counted, as in the 2s bands of N, O and F, is left out, so its count can be short.", "Energies are from the valence-band top, and states are counted down to −12 eV, or −17 for Ge 4s. A shell may have gaps between its marks, so its centre is a mean and needn't be a level. Weight in a distant band can pull a mark far out, and the centre too.", "The shares of the highest filled and the lowest empty state are means over any states that are degenerate with them. Those within 0.3 eV can differ, since a flatter band nearby can outweigh that state.", "The rest of the states lies in shells that aren't named, such as most elements' outer s, or in no orbital, as between the atoms. Most metals' empty p shells aren't projected on, so their neighbours' counts and shares take in part of that weight.", "The remaining notes are on the crystal's structure and ground state.", "r²SCAN can choose the wrong magnetic order, or give one to a crystal that really has none."], "caution": "The crystal's structure or ground state is in some doubt; see the notes after the results.", "values": {"filled_shells": {"Pd 4d": {"electrons_per_atom": 7.8, "centre_eV": -4.31, "lower_mark_eV": -7.0, "upper_mark_eV": -1.3}, "Cr 3d": {"electrons_per_atom": 3.9, "centre_eV": -3.15, "lower_mark_eV": -6.4, "upper_mark_eV": -0.5}, "Ge 4s": {"electrons_per_atom": 0.6, "centre_eV": -8.45, "lower_mark_eV": -9.2, "upper_mark_eV": -4.1}, "Ge 4p": {"electrons_per_atom": 0.9, "centre_eV": -5.69, "lower_mark_eV": -7.4, "upper_mark_eV": -2.6}, "O 2p": {"electrons_per_atom": 4.9, "centre_eV": -3.75, "lower_mark_eV": -7.0, "upper_mark_eV": -1.1}}, "shares_within_0.3_eV_of_the_valence_band_top_percent": {"O 2p": 50, "Cr 3d": 39, "Pd 4d": 7, "Ge 4p": 1, "the rest": 3}, "shares_within_0.3_eV_of_the_conduction_band_bottom_percent": {"Cr 3d": 55, "O 2p": 38, "Pd 4d": 3, "Ge 4p": 1, "the rest": 4}, "shares_of_the_highest_filled_state_percent": {"O 2p": 49, "Cr 3d": 38, "Pd 4d": 8, "Ge 4p": 1, "the rest": 4}, "shares_of_the_lowest_empty_state_percent": {"Cr 3d": 56, "O 2p": 36, "Pd 4d": 3, "Ge 4p": 1, "the rest": 4}}, "structure": {"cell": {"a": 4.443, "c": 8.908}, "sites": [["Pd", "2a", 0, 0, 0], ["Cr", "2a", 0, 0, 0.3328], ["Ge", "2a", 0, 0, 0.6654], ["O", "4c", 0.1866, 0.1866, 0.501], ["O", "4c", 0.1985, 0.1985, 0.8261], ["O", "4c", 0.1998, 0.1998, 0.1729]], "relaxed_in": "r²SCAN", "starting_structure": "a calculated one from the Alexandria database"}, "ground_state": {"method": "r²SCAN", "program": "our DFT code", "energy_above_hull_meV_per_atom": 33, "magnetic_order": "antiferromagnetic"}, "notes_on_the_results": {"notes": ["The remaining notes are on the crystal's structure and ground state.", "Without a U, the gap in r²SCAN of a compound with moments on an open d shell can be several times too narrow."]}, "run_times": {"this_property": ["Our DFT code, r²SCAN single point with density of states (36 atoms, 5×5×5 k-mesh, 10×10×10 k-mesh for the density of states, spin-polarised): 1.9 min on 16 vCPUs (AMD EPYC)."]}}